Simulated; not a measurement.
{"formula": "SrRhGa2", "space_group": "R-3m", "property": "electric field gradients and quadrupole couplings", "method": {"name": "r²SCAN", "program": "dft", "known_error": "In our tests on 74 crystals, 83 quadrupole couplings of various elements lay typically 10% from the measured ones, and within 25% four times in five, though small ones can be far off."}, "notes": ["The gradients are for atoms at rest. Vzz is the tensor's principal value of largest size. A coupling is the size of eQVzz/h, for the isotope's tabulated quadrupole moment Q (Stone, IAEA, INDC(NDS)-0833, 2021)."], "caution": "Some of these results are doubtful; see the notes after them.", "structure": {"cell": {"a": 4.273, "c": 16.661}, "sites": [["Sr", "3a", 0, 0, 0], ["Rh", "3b", 0, 0, 0.5], ["Ga", "6c", 0, 0, 0.2006]], "relaxed_in": "r²SCAN", "starting_structure": "a calculated one from the Alexandria database"}, "values": {"sites": {"Sr": {"Vzz_1e21_V_per_m2": -2.92, "asymmetry": 0.0, "isotope": "87Sr", "quadrupole_coupling_size_MHz": 21.5, "highest_NQR_line_MHz": 3.59}, "Rh": {"Vzz_1e21_V_per_m2": 5.54, "asymmetry": 0.0}, "Ga": {"Vzz_1e21_V_per_m2": 11.3, "asymmetry": 0.0, "Vzz_axis": "along c", "isotope": "69Ga", "quadrupole_coupling_size_MHz": 46.6, "highest_NQR_line_MHz": 23.3}}}, "ground_state": {"method": "r²SCAN", "program": "dft", "energy_above_hull_meV_per_atom": 67, "magnetic_order": "none"}, "notes_on_the_results": {"notes": ["By Löwdin's projections, Ga's p orbital along the axis of Vzz holds 0.67 electrons, and the two across it 0.77 each on average. These counts move charge from anions to cations, so they compare only between sites with like neighbours, and to about 0.03 electron. In our tests an imbalance of under 0.2 electron followed the gradient poorly.", "At Sr and Rh, a coarser mesh of k-points may change the gradient by up to a quarter, or by 0.04 × 10²¹ V/m² where it is small.", "The remaining notes are on the crystal's structure and ground state.", "Another structure of this formula, one built by analogy with a form of SrRhIn₂, in space group Cmcm, lies 11 meV per atom below the crystal."]}, "run_times": {"this_property": ["r²SCAN single point with electric field gradients, 2 runs (4 atoms): 9 s (5,324 k-points) and 30 s (12,544 k-points) on 16 vCPUs (Intel Xeon).", "r²SCAN single point (4 atoms, 2,560 k-points): 19 s on 4 vCPUs (Intel Xeon).", "Together these used 12 vCPU-minutes."]}}